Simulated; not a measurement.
{"formula": "CsMnP4O12", "space_group": "P2_1", "property": "magnetic ground state among collinear orders", "method": {"name": "r²SCAN+U (U = 1.7 eV on Mn)", "program": "dft", "known_error": "On oxides and halides with a U in our tests, it told rightly whether a magnet has a net moment or is an antiferromagnet in 158 of 184, missed measured ordered moments by 0.3 μB on average, and gave an order to 10 of 11 that really have none. Its competing phases and elements may have used one too. Put on one zero, their energies agreed within 0.13 meV per atom in nine of ten, but about one magnetic run in fifty ended in another state."}, "notes": ["The moments are spins alone, and a site's is that within a sphere whose radius is about 0.4 of its atom's shortest bond.", "In our tests on oxides, the gap in r²SCAN with a U missed measured ones by 0.5 eV on average, and was about as often too wide as too narrow."], "caution": "Some of these results are doubtful; see the notes after them.", "structure": {"cell": {"a": 5.242, "b": 13.626, "c": 7.447, "beta": 102.32}, "sites": [["Cs", "2a", 0.1137, -0.0011, 0.3323], ["Mn", "2a", 0.0021, 0.2653, 0.0141], ["P", "2a", 0.2896, 0.6796, 0.3617], ["P", "2a", 0.3654, 0.3213, 0.4037], ["P", "2a", 0.4964, 0.9052, 0.9277], ["P", "2a", 0.5004, 0.6254, 0.0532], ["O", "2a", 0.1268, 0.2807, 0.2739], ["O", "2a", 0.135, 0.7602, 0.2456], ["O", "2a", 0.1594, 0.5904, 0.404], ["O", "2a", 0.2387, 0.897, 0.9769], ["O", "2a", 0.2467, 0.1327, 0.0038], ["O", "2a", 0.2736, 0.6817, 0.9394], ["O", "2a", 0.284, 0.3433, 0.9666], ["O", "2a", 0.337, 0.3757, 0.5675], ["O", "2a", 0.3967, 0.5147, 0.0425], ["O", "2a", 0.4431, 0.7283, 0.5477], ["O", "2a", 0.4684, 0.153, 0.7362], ["O", "2a", 0.4702, 0.8871, 0.7134]], "relaxed_in": "r²SCAN+U (U = 1.7 eV on Mn)", "starting_structure": "a measured one from the Crystallography Open Database"}, "values": {"magnetic_order": "ferromagnetic", "kind_of_order_is_decided_in_this_method": false, "net_moment_μB_per_formula_unit": 4.0, "magnetisation_T": 0.18, "site_moments_μB": {"Mn": 3.36}, "list_of_orders": [{"order": "spins opposed in all of the Mn–Mn pairs at 5.24 Å, none at 6.82 Å and all at 7.45 Å", "energy_meV_per_magnetic_atom": -0.5}, {"order": "spins opposed in all of the Mn–Mn pairs at 5.24 Å, half at 6.82 Å and all at 7.45 Å", "energy_meV_per_magnetic_atom": -0.4}, {"order": "spins opposed in all of the Mn–Mn pairs at 5.24 Å, all at 6.82 Å and all at 7.45 Å", "energy_meV_per_magnetic_atom": -0.4}, {"order": "spins opposed in all of the Mn–Mn pairs at 5.24 Å, none at 6.82 Å and none at 7.45 Å", "energy_meV_per_magnetic_atom": -0.4}, {"order": "parallel spins", "energy_meV_per_magnetic_atom": 0}]}, "ground_state": {"method": "r²SCAN+U", "program": "dft", "energy_above_hull_meV_per_atom": 0}, "notes_on_the_results": {"notes": ["By their coarse meshes of k-points, the list's energies can be several meV off.", "The lowest orders that were compared lie within 1 meV per magnetic atom of each other, so in this method the crystal would order only below about 10 K, if at all, unless other pairs of spins couple more strongly.", "The magnetic order is undecided, since the lowest states are too close to rank with confidence. One of them has opposed spins and no net moment, and the values are for another.", "No state is clearly lower than this one, of those found from 12 collinear starts. The list's distances and energies, per Mn, are from rougher runs with fewer k-points, on the structure relaxed from parallel spins. With the full k-points, and relaxed only where that promised a gain, the best other state lies 0.5 meV per Mn lower. That is so slight that parallel spins are shown by convention. In the rougher runs, an opposed order at +0.1 meV per Mn has a gap in r²SCAN+U that is 0.09 eV wider than parallel spins'. The list leaves out further states, from −0.3 up.", "The electrons with a U may settle in several states, and this is the lowest that a search found in this cell."]}}